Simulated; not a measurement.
{"material": "amorphous Ta₇₄Si₂₆ oxide", "family": "optical oxide films and glasses", "design": {"base": "Ta", "second": "Si", "second_percent": 26, "third": null, "third_percent": 0, "fourth": null, "fourth_percent": 0}, "nominal_atomic_percent": {"O": 70.33, "Si": 7.72, "Ta": 21.96}, "method": "One cell of this glass, which learned potentials quenched from the melt and DFT then relaxed. One cell's values scatter about the glass's. Springs kept the hot anions from pairing. So fast a quench leaves more disorder than a real glass has, and the composition may really crystallise or unmix. VASP then calculated the cells in r²SCAN+rVV10 at one k-point, without spin. A cell counts as relaxed if no force is over 0.15 eV/Å. A learned potential proposes how the ions follow a strain or a field, and directions in which it slides are pinned. That can leave one cell's modulus a fifth too high. The moduli are Voigt's averages, an upper bound. Neighbours are counted within 1.32 times the cation's usual distance to its three nearest anions, and their means are over the cations. The mean bond length averages each kind of bond's median. The formation energy is from the elements' crystals and molecules, whose runs had their own cutoff and k-meshes, with no correction. The electrons' responses are plain r²SCAN's. The spectrum is of independent electrons on a finer mesh, with the empty bands raised by HSE06's shift. Tauc's line is fitted where α is 30,000 to 200,000 per cm, and no gap is given where it ends well below the cells' lowest transitions. The index is at 633 nm, from ε∞ in a finite field, with that spectrum's dispersion.", "check_against_measurements": {"summary": "Against measurements on dense films and bulk glasses of oxides and oxynitrides, this method's mean error, and its root-mean-square error in a change, were: density 1% low and 5% (45 cases); Young's modulus 18% low and 21% (29 cases); index 1% high and 3% (34 cases); dielectric constant κ 3% low and 37% (76 cases); Tauc gap 13% low and 23% (31 cases, and 1 with no value). Over amorphous materials of all sorts, they were 1% high and 2% for 50 bond lengths, and 1% high and 13% for 53 coordination numbers. No formation energy or thermal conductivity was compared.", "properties": {"density": {"bar": "met", "least_change_taken_as_resolved": "12%"}, "Young's modulus": {"bar": "missed, with an error in a change of 21% (23% among films), against a bar of 11% and 64% for predicting no change", "least_change_taken_as_resolved": "26%"}, "refractive index": {"bar": "missed, with an error in a change of 4.1% among films, against a bar of 3.5% and 19% for predicting no change", "least_change_taken_as_resolved": "7%"}, "dielectric constant κ": {"bar": "missed, with an error in a change of 37% (45% among films), against a bar of 15% and 90% for predicting no change", "least_change_taken_as_resolved": "57%"}, "Tauc gap": {"bar": "missed, with an error in a change of 23%, against a bar of 9% and 39% for predicting no change", "least_change_taken_as_resolved": "26%"}, "mean bond length": {"bar": "missed, with an error in a change of 2.7% among films, against a bar of 2% and 22% for predicting no change", "least_change_taken_as_resolved": "4%"}, "mean coordination number": {"bar": "missed, with an error in a change of 13% (15% among films), against a bar of 10% and 69% for predicting no change", "least_change_taken_as_resolved": "17%"}}}, "atoms_in_the_cell": {"O": 71, "Si": 8, "Ta": 22}, "density_g_per_cm3": 6.027, "youngs_modulus_gpa": 60.864, "mean_coordination": 5.1, "mean_bond_length_angstrom": 1.879, "formation_energy_ev_per_atom": -2.98, "static_dielectric_constant": 12.161, "refractive_index": 1.911, "tauc_gap_ev": 4.804, "bulk_modulus_gpa": 36.305, "shear_modulus_gpa": 24.932, "electronic_dielectric_constant": 3.526, "hse06_gap_between_levels_at_gamma_ev": 4.763, "failures": [], "structure_from_the_learned_potential": {"cubic_cell_side_angstrom": 11.51, "positions_angstrom": {"O": [[2.482, 8.545, 8.643], [2.477, 2.376, 7.98], [6.518, 0.101, 8.282], [8.665, 4.412, 7.339], [0.163, 8.122, 9.317], [7.86, 8.855, 1.504], [10.661, 11.411, 4.545], [4.508, 11.362, 6.384], [10.7, 3.003, 4.359], [2.846, 5.315, 0.284], [10.256, 7.109, 3.074], [3.42, 2.097, 1.578], [4.308, 2.748, 9.887], [3.303, 6.369, 7.904], [3.568, 2.276, 5.298], [10.132, 10.067, 7.23], [7.91, 3.024, 5.142], [6.899, 6.959, 3.799], [10.138, 7.7, 5.734], [4.848, 9.608, 9.843], [11.106, 10.748, 10.811], [8.694, 1.954, 2.807], [8.621, 7.023, 8.048], [5.719, 3.001, 6.316], [9.797, 4.204, 2.047], [1.229, 7.414, 6.17], [0.745, 9.588, 1.782], [3.149, 9.393, 4.714], [5.313, 5.123, 10.812], [10.516, 5.582, 11.056], [4.362, 11.249, 0.676], [7.255, 4.349, 2.814], [1.917, 0.615, 5.999], [6.788, 3.02, 8.882], [8.713, 9.095, 4.037], [1.457, 3.151, 3.004], [3.599, 0.353, 9.079], [4.789, 9.021, 7.409], [10.091, 8.453, 0.171], [8.471, 10.483, 11.148], [9.457, 0.278, 9.074], [4.397, 0.068, 3.459], [5.951, 2.262, 0.555], [9.224, 5.328, 4.916], [8.262, 10.722, 5.788], [0.484, 5.27, 4.412], [0.721, 3.837, 0.482], [7.817, 3.992, 11.152], [4.869, 4.638, 4.429], [1.362, 5.635, 9.412], [6.719, 0.128, 1.892], [0.12, 9.182, 4.228], [2.118, 9.822, 11.008], [7.842, 7.94, 10.476], [8.446, 1.419, 7.14], [1.294, 3.262, 5.787], [6.112, 7.126, 8.747], [9.343, 1.259, 0.033], [9.723, 10.835, 2.107], [5.483, 2.351, 3.511], [1.856, 11.102, 3.464], [4.94, 6.101, 1.657], [3.587, 8.843, 1.771], [0.379, 1.014, 1.721], [7.629, 9.37, 8.314], [2.021, 1.839, 10.75], [8.146, 6.377, 1.352], [11.203, 5.875, 7.478], [1.743, 7.324, 3.361], [1.05, 7.34, 0.316], [4.14, 7.48, 10.882]], "Si": [[4.268, 6.027, 0.149], [4.963, 3.028, 4.896], [0.679, 3.649, 4.327], [8.55, 8.902, 0.043], [2.29, 2.153, 6.381], [7.534, 7.874, 8.884], [9.691, 11.477, 10.594], [3.028, 1.849, 9.461]], "Ta": [[4.895, 10.815, 8.172], [1.602, 2.348, 1.162], [8.488, 0.628, 1.632], [3.306, 11.255, 4.934], [9.938, 9.816, 5.389], [8.411, 11.016, 7.652], [11.495, 11.04, 2.876], [0.297, 8.937, 10.973], [4.286, 7.756, 8.705], [9.032, 3.706, 3.867], [0.983, 5.576, 11.189], [9.067, 4.996, 0.572], [9.555, 6.025, 6.774], [5.936, 5.509, 3.137], [3.843, 9.636, 11.505], [8.479, 7.695, 2.881], [5.996, 3.382, 10.544], [0.17, 7.131, 4.502], [7.502, 2.956, 7.076], [1.415, 7.08, 8.025], [2.217, 9.074, 3.018], [5.068, 1.184, 2.0]]}}, "structure_relaxed_by_dft": {"cubic_cell_side_angstrom": 11.375, "positions_angstrom": {"O": [[2.437, 8.313, 8.593], [2.642, 2.264, 7.931], [6.438, 0.451, 8.027], [8.2, 4.767, 7.286], [0.107, 8.037, 9.185], [7.56, 8.956, 1.452], [10.604, 11.296, 4.467], [4.553, 11.015, 6.243], [10.622, 2.837, 4.352], [2.797, 5.16, 0.452], [9.96, 7.073, 2.964], [3.652, 2.105, 1.436], [4.5, 2.397, 9.888], [3.203, 6.156, 7.694], [3.514, 2.008, 5.194], [9.844, 10.027, 7.178], [7.616, 3.669, 5.049], [6.849, 6.847, 3.833], [9.9, 7.714, 5.7], [4.801, 9.308, 9.657], [10.943, 10.713, 10.537], [8.549, 2.098, 2.836], [8.601, 7.403, 8.017], [5.611, 2.72, 6.282], [9.85, 4.426, 2.224], [1.036, 7.159, 6.082], [0.587, 9.469, 1.689], [3.004, 9.08, 4.671], [5.259, 4.827, 10.88], [10.371, 5.544, 10.989], [4.458, 10.932, 0.638], [7.29, 4.371, 2.548], [1.905, 0.403, 6.103], [6.85, 3.078, 8.823], [8.575, 9.137, 3.939], [1.589, 2.896, 3.026], [3.7, 0.134, 8.9], [4.671, 8.726, 7.207], [9.829, 8.524, 0.142], [8.31, 10.679, 11.027], [9.254, 0.547, 8.906], [4.274, 11.265, 3.387], [6.43, 1.858, 0.573], [9.635, 5.373, 4.974], [8.145, 10.824, 5.604], [0.672, 5.053, 4.277], [0.697, 3.717, 0.522], [7.847, 3.931, 11.115], [4.798, 4.414, 4.425], [1.404, 5.489, 9.376], [6.747, 11.347, 2.179], [0.068, 8.949, 4.193], [2.073, 9.714, 10.847], [7.527, 8.254, 10.293], [8.506, 1.701, 6.81], [1.316, 3.066, 5.8], [6.086, 6.971, 8.6], [9.382, 1.5, 0.011], [9.529, 10.996, 2.0], [5.518, 2.149, 3.491], [1.755, 10.89, 3.47], [4.899, 5.993, 1.78], [3.357, 8.653, 1.74], [0.53, 0.963, 1.543], [7.066, 9.518, 8.047], [2.125, 1.715, 10.6], [7.98, 6.516, 1.181], [10.953, 5.778, 7.665], [1.442, 7.077, 3.191], [0.993, 7.286, 0.307], [4.119, 7.245, 10.806]], "Si": [[4.24, 5.833, 0.274], [4.901, 2.805, 4.827], [0.777, 3.453, 4.309], [8.317, 9.077, 0.032], [2.315, 1.958, 6.376], [7.306, 8.025, 8.719], [9.6, 0.216, 10.411], [3.173, 1.618, 9.356]], "Ta": [[5.08, 10.517, 8.011], [1.767, 2.311, 1.112], [8.229, 0.911, 1.49], [3.203, 10.939, 4.914], [9.813, 9.757, 5.302], [8.239, 11.19, 7.432], [11.302, 10.969, 2.708], [0.22, 8.889, 10.82], [4.218, 7.513, 8.529], [9.059, 3.72, 3.846], [0.969, 5.492, 11.136], [8.954, 5.042, 0.701], [9.399, 6.157, 6.845], [5.918, 5.338, 3.202], [3.773, 9.345, 11.342], [8.218, 7.76, 2.782], [6.109, 3.169, 10.527], [11.301, 6.812, 4.424], [7.347, 3.099, 6.956], [1.342, 6.884, 7.927], [1.974, 8.823, 3.024], [5.076, 0.905, 2.017]]}}, "run_times": ["melt and quench on the learned potential PET-MAD-S 1.6 (with VASP's single points, to correct its pressure), 6 runs (98 to 101 atoms): 5,608 to 10,074 s each on 4 vCPUs (AMD EPYC).", "r²SCAN+rVV10 relaxation in VASP, 6 runs (98 to 101 atoms): 657 to 2,163 s each on 16 vCPUs (AMD EPYC).", "r²SCAN response to a field in VASP, 4 runs (98 to 101 atoms): 2,990 to 4,111 s each on 16 vCPUs (AMD EPYC).", "r²SCAN+rVV10 force constants in VASP, 4 runs (98 to 101 atoms): 692 to 1,414 s each on 16 vCPUs (AMD EPYC).", "r²SCAN+rVV10 elastic constants in VASP, 6 runs (98 to 101 atoms): 1,096 to 1,799 s each on 16 vCPUs (AMD EPYC).", "HSE06 levels in VASP, 4 runs (98 to 101 atoms): 207 to 338 s each on 16 vCPUs (AMD EPYC, Intel Xeon).", "r²SCAN optical spectrum in VASP, 4 runs (98 to 101 atoms): 714 to 1,003 s each on 16 vCPUs (AMD EPYC).", "r²SCAN response to a field in VASP (again, by damped steps, as the Born charges had missed their sum rule), 2 runs (98 to 101 atoms): 3,726 to 3,909 s each on 16 vCPUs (AMD EPYC)."]}